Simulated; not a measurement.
{"material": "amorphous Si₆₉Mg₃₁ oxynitride with 50% N", "nominal_atomic_percent": {"Mg": 13.18, "N": 28.74, "O": 28.74, "Si": 29.34}, "how_its_cells_were_made": "The learned potential PET-MAD-S 1.6 cooled 6 melts of about 100 atoms (starting temperature 3700 to 4300 K) at 82 to 94 K/ps, with its pressure corrected to DFT's, to 45% of their starting temperature, and then to 300 K in a few ps. VASP, in r²SCAN+rVV10 without spin, then relaxed each glass's atoms and volume at 0 K. Springs kept the hot anions from pairing. So fast a quench leaves more disorder than a real glass has, and the composition may really crystallise or unmix.", "cell": "Number 6 of 6. One cell's values scatter about the glass's.", "atoms_in_the_cell": {"Mg": 13, "N": 28, "O": 29, "Si": 29}, "structure": {"method": "A learned potential's quench, last relaxed in r²SCAN+rVV10 by our DFT code.", "cubic_cell_side_angstrom": 10.615, "positions_angstrom": {"Mg": [[0.36, 6.3, 9.73], [6.4, 4.79, 5.37], [0.79, 7.39, 2.11], [2.14, 3.93, 7.88], [6.31, 7.19, 0.46], [1.04, 9.44, 9.37], [9.7, 4.08, 8.03], [3.08, 5.86, 5.49], [3.07, 1.57, 10.52], [7.49, 2.99, 10.51], [0.76, 0.46, 1.19], [2.05, 2.92, 2.61], [6.33, 1.03, 5.12]], "N": [[2.27, 10.32, 0.07], [0.7, 4.33, 6.44], [9.89, 7.49, 0.47], [1.54, 7.21, 6.18], [7.91, 8.14, 7.04], [4.09, 7.93, 0.58], [5.49, 4.16, 8.18], [9.72, 6.35, 2.83], [7.82, 0.27, 6.11], [9.98, 6.2, 7.91], [7.38, 1.04, 9.71], [6.16, 8.02, 2.38], [4.25, 1.69, 1.79], [4.04, 1.13, 4.43], [1.84, 2.03, 5.26], [7.51, 5.61, 1.11], [6.07, 6.69, 8.53], [3.92, 9.66, 2.35], [9.9, 10.21, 10.27], [9.58, 6.52, 5.46], [0.5, 3.75, 3.67], [5.99, 5.1, 3.5], [10.08, 4.6, 1.15], [1.99, 7.45, 9.25], [10.08, 9.82, 6.04], [3.43, 4.19, 4.3], [8.19, 8.61, 4.25], [7.56, 8.38, 9.99]], "O": [[6.17, 2.83, 5.94], [3.96, 7.99, 7.4], [8.37, 9.48, 1.75], [7.64, 5.33, 6.86], [4.12, 4.33, 1.79], [3.18, 3.14, 9.33], [1.57, 9.28, 7.42], [8.01, 4.34, 9.14], [4.87, 10.56, 10.33], [9.5, 2.33, 10.41], [9.84, 2.16, 5.67], [8.44, 4.13, 3.38], [1.87, 6.3, 0.95], [0.36, 8.28, 4.03], [9.65, 1.29, 8.05], [2.14, 9.79, 5.0], [6.02, 9.59, 8.2], [6.7, 3.1, 1.88], [5.41, 3.31, 10.51], [3.73, 2.91, 6.71], [1.29, 2.47, 0.79], [5.25, 1.38, 8.12], [6.29, 0.02, 3.32], [5.08, 6.14, 5.92], [3.78, 6.72, 3.16], [1.57, 0.85, 2.93], [4.01, 5.59, 10.09], [0.56, 4.13, 9.36], [3.27, 5.59, 7.56]], "Si": [[0.3, 6.01, 6.45], [4.66, 0.48, 2.9], [4.4, 4.14, 9.52], [4.67, 6.51, 7.43], [9.4, 0.79, 6.47], [7.17, 4.63, 2.47], [7.23, 9.16, 2.9], [6.86, 5.14, 8.33], [0.93, 8.95, 5.72], [3.42, 2.7, 5.11], [3.72, 9.66, 0.55], [0.5, 3.11, 5.22], [9.12, 6.13, 1.18], [0.11, 3.41, 0.14], [6.94, 8.28, 8.47], [2.26, 0.63, 4.37], [5.26, 2.74, 7.27], [8.7, 6.66, 6.89], [5.99, 0.3, 9.14], [8.89, 8.91, 0.25], [5.11, 3.05, 1.48], [9.51, 7.48, 4.08], [9.04, 0.9, 9.57], [4.37, 5.12, 3.22], [2.36, 7.84, 7.65], [4.52, 8.03, 2.33], [2.97, 6.81, 10.51], [9.94, 4.59, 2.91], [8.39, 9.32, 5.84]]}}, "density": {"method": "The volume that VASP's r²SCAN+rVV10 gave after the learned potential's quench.", "known_error": "It was 4% from the measured density (root mean square) in 45 oxide glasses and dense films.", "g_per_cm3": 2.76}, "thermal_conductivity": {"method": "Calculated by the harmonic theory of Allen and Feldman, in r²SCAN+rVV10 without spin, by our plane-wave PAW DFT code. That relaxed the cell's atoms again at its volume, to 0.003 eV/Å, and found its force constants by perturbation theory, at 500 eV and Γ. They were interpolated to 4×4×4 wavevectors, with the long-ranged forces of the Born charges. A mode's diffusivity sums its couplings to the others by the heat flux, and we gave that sum's delta function a Gaussian's standard deviation of 1.6 meV, which is four spacings of the lower half of the modes. The modes have Bose–Einstein statistics, and the structure is frozen at every temperature. Anharmonicity, the long free paths of sound waves, any electrons' heat and a film's interfaces are left out.", "known_error": "It usually reads low, and it failed its check on films. For about 55 bulk oxide glasses at room temperature, it gave a median 0.8 of the measured value, and 0.65 to 1.1 for eight in ten. About a quarter of those were measured as diffusivities, which we multiplied by our own heat capacities. For 19 oxide and nitride films the median was 0.8 too, but that range was 0.5 to 1.6, and it predicted the changes between one laboratory's films no better than assuming none. In–Zn and In–Ga–Zn oxides read 0.45 to 0.75, and no oxide of Hf or Zr could be checked. Other temperatures are nearly unchecked, and the cold values can be much lower still, as Si₃N₄'s was at 100 K.", "at_300_k_w_per_m_k": 1.14, "along_x_y_and_z_at_300_k_w_per_m_k": [1.07, 1.21, 1.13], "by_temperature_w_per_m_k": {"100 K": 0.476, "150 K": 0.724, "200 K": 0.906, "250 K": 1.04, "300 K": 1.14, "400 K": 1.27, "500 K": 1.35, "600 K": 1.4}}, "dielectric_response": {"method": "Perturbation theory in r²SCAN+rVV10 by our DFT code, on a shifted 2×2×2 mesh, with the ions' part from the harmonic modes at Γ. One soft mode can dominate that part in a cell.", "known_error": "These weren't themselves checked against measurements. In 356 oxide cells both constants were a median 2% above those of a method in VASP, whose static constant erred by about 25% against measured oxides. That one was 1.6 to 1.8 times too high for five of nine films with much La or Zr, and only 0.4 to 0.6 of the four highest measured constants, those of Nb₂O₅, SrTa₂O₆, LaLuO₃ and a bismuth borate.", "electronic_dielectric_constant": 3.13, "static_dielectric_constant": 7.91, "mean_born_charges_e": {"Mg": 2.05, "N": -2.21, "O": -1.89, "Si": 3.11}}, "run_times": ["r²SCAN+rVV10 relaxation, perturbation theory with a field and Allen–Feldman sums in our DFT code (99 atoms): 343 s on 16 vCPUs (AMD EPYC)."]}